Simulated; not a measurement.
{"material": "amorphous Si₈₉Ca₁₁ oxide", "nominal_atomic_percent": {"Ca": 3.81, "O": 65.4, "Si": 30.8}, "how_its_cells_were_made": "The learned potential PET-MAD-S 1.6 cooled 6 melts of about 101 atoms (starting temperature 4100 to 4500 K) at 91 to 98 K/ps, with its pressure corrected to DFT's, to 45% of their starting temperature, and then to 300 K in a few ps. VASP, in r²SCAN+rVV10 without spin, then relaxed each glass's atoms and volume at 0 K. Springs kept the hot anions from pairing. So fast a quench leaves more disorder than a real glass has, and the composition may really crystallise or unmix.", "cells": 6, "density": {"method": "The volume that VASP's r²SCAN+rVV10 gave after the learned potential's quench.", "known_error": "It was 4% from the measured density (root mean square) in 45 oxide glasses and dense films.", "g_per_cm3": 2.38}, "thermal_conductivity": {"method": "Calculated by the harmonic theory of Allen and Feldman, in r²SCAN+rVV10 without spin, by our plane-wave PAW DFT code. That relaxed each cell's atoms again at its volume, to 0.003 eV/Å, and found its force constants by perturbation theory, at 500 eV and Γ. They were interpolated to 4×4×4 wavevectors, with the long-ranged forces of the Born charges. A mode's diffusivity sums its couplings to the others by the heat flux, and we gave that sum's delta function a Gaussian's standard deviation of 1.4 to 1.5 meV, which is four spacings of the lower half of the modes. The modes have Bose–Einstein statistics, and the structure is frozen at every temperature. Anharmonicity, the long free paths of sound waves, any electrons' heat and a film's interfaces are left out.", "known_error": "It usually reads low, and it failed its check on films. For about 55 bulk oxide glasses at room temperature, it gave a median 0.8 of the measured value, and 0.65 to 1.1 for eight in ten. About a quarter of those were measured as diffusivities, which we multiplied by our own heat capacities. For 19 oxide and nitride films the median was 0.8 too, but that range was 0.5 to 1.6, and it predicted the changes between one laboratory's films no better than assuming none. In–Zn and In–Ga–Zn oxides read 0.45 to 0.75, and no oxide of Hf or Zr could be checked. Other temperatures are nearly unchecked, and the cold values can be much lower still, as Si₃N₄'s was at 100 K.", "numerical_tests": "In tests on three to fourteen oxide cells each, other k-points, a higher cutoff or HSE06 moved the value at 300 K by under 2%. Twice the atoms moved Al₂O₃'s by 2%, and SiO₂'s by −1 ± 8%. VASP's force constants, with our own sum, agreed within 3% in two cells.", "cautions": ["Some of these results are doubtful; see the notes after them."], "at_300_k_w_per_m_k": 0.919, "its_standard_error_over_the_cells": 0.04, "by_cell_at_300_k_w_per_m_k": {"1": 0.796, "2": 1.01, "3": 0.857, "4": 1.04, "5": 0.942, "6": 0.865}, "thermal_diffusivity_at_300_k_mm2_per_s": 0.525, "by_temperature_w_per_m_k": {"100 K": 0.462, "150 K": 0.64, "200 K": 0.763, "250 K": 0.852, "300 K": 0.919, "400 K": 1.01, "500 K": 1.07, "600 K": 1.11}, "notes_on_the_results": {"cautions": ["In cell 1, some interpolated modes away from Γ are imaginary, and are left out."]}}, "minimum_thermal_conductivity": {"method": "Cahill and Pohl's formula, for comparison, with the speeds of sound from Voigt's averages of VASP's r²SCAN+rVV10 elastic constants. For those a learned potential proposed how the ions follow a strain.", "known_error": "For about 75 oxides and nitrides, the value at 300 K was a median 1.0 times the measured one, and 0.7 to 1.6 for eight in ten. Such cells' Young's moduli average about a fifth under the measured ones, so the speeds are probably a tenth low.", "longitudinal_and_transverse_speeds_km_per_s": [5.6, 3.35], "at_300_k_w_per_m_k": 1.0, "at_high_temperature_w_per_m_k": 1.2}, "thermodynamics": {"method": "Our harmonic sums over the same r²SCAN+rVV10 modes of our DFT code, at constant volume.", "known_error": "They weren't checked against measurements. They leave out anharmonicity, expansion, the glass transition and the configurational entropy.", "heat_capacity_j_per_g_k": {"100 K": 0.272, "150 K": 0.421, "200 K": 0.544, "250 K": 0.647, "300 K": 0.734, "400 K": 0.865, "500 K": 0.955, "600 K": 1.02}, "vibrational_entropy_at_300_k_j_per_k_and_mole_of_atoms": 14.8, "zero_point_energy_mev_per_atom": 101.0}, "vibrations": {"method": "Our sums over the same harmonic r²SCAN+rVV10 modes and Allen–Feldman diffusivities of our DFT code, with the cells pooled. A participation ratio is 1 where all atoms share a mode's energy equally.", "known_error": "They weren't checked against measurements. In four cells of various glasses, VASP's wavenumbers agreed within about 5 cm⁻¹ (root mean square). So small a cell describes the lowest band poorly, and overstates a localised mode's participation ratio.", "columns": ["per cent of the modes", "their mean diffusivity in mm²/s", "per cent of the conductivity at 300 K", "their mean participation ratio at Γ", "per cent of the infrared intensity at Γ, by the Born charges of every cell"], "by_wavenumber_per_cm": {"0 to 100": [6.6, 0.923, 19.0, 0.44, 0.2], "100 to 200": [12.4, 0.72, 26.9, 0.44, 0.9], "200 to 300": [12.1, 0.609, 20.5, 0.47, 1.5], "300 to 400": [12.9, 0.455, 14.7, 0.48, 4.2], "400 to 500": [12.6, 0.336, 9.2, 0.45, 12.2], "500 to 600": [5.2, 0.255, 2.4, 0.41, 2.2], "600 to 700": [4.5, 0.349, 2.3, 0.38, 2.0], "700 to 800": [6.8, 0.293, 2.3, 0.3, 4.8], "800 to 900": [5.6, 0.153, 0.8, 0.21, 5.9], "900 to 1000": [3.0, 0.068, 0.1, 0.07, 11.1], "1000 to 1100": [8.5, 0.172, 0.7, 0.19, 38.4], "1100 to 1200": [7.6, 0.258, 0.8, 0.22, 14.0], "1200 to 1300": [2.2, 0.246, 0.2, 0.11, 2.4]}}, "dielectric_response": {"method": "Perturbation theory in r²SCAN+rVV10 by our DFT code, on a shifted 2×2×2 mesh, with the ions' part from the harmonic modes at Γ. One soft mode can dominate that part in a cell, so these are medians over every cell.", "known_error": "These weren't themselves checked against measurements. In 356 oxide cells both constants were a median 2% above those of a method in VASP, whose static constant erred by about 25% against measured oxides. That one was 1.6 to 1.8 times too high for five of nine films with much La or Zr, and only 0.4 to 0.6 of the four highest measured constants, those of Nb₂O₅, SrTa₂O₆, LaLuO₃ and a bismuth borate.", "electronic_dielectric_constant": 2.29, "static_dielectric_constant": 4.93, "mean_born_charges_e": {"Ca": 2.31, "O": -1.65, "Si": 3.22}}, "run_times": ["r²SCAN+rVV10 relaxation, perturbation theory with a field and Allen–Feldman sums in our DFT code, 6 runs (99 to 101 atoms): 408 to 562 s each on 16 vCPUs (AMD EPYC)."]}